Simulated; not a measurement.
{"formula": "MgHgZn2Se4", "space_group": "I-42m", "property": "point defect", "of": {"defect": "Mg vacancy"}, "method": {"name": "HSE06 supercell at one k-point, with the atoms held where r²SCAN+rVV10 left them after a search in PBEsol, and corrected for its size", "program": "VASP 6.6.1, with our DFT code for the band gap and the permittivities, and pydefect 0.10.1 for the correction", "known_error": "This sort of defect wasn't checked systematically, but donors' levels deeper than 0.1 eV were 0.3 eV from measured ones on average, and anion vacancies' 0.5 eV; it binds localised holes less deeply than our study in r²SCAN, by up to 2 eV in the widest gaps."}, "notes": ["Charges from +4 to −2 were calculated, in a supercell of 48 atoms whose images lie 10.9 Å apart. There, at one mean-value k-point, away from Γ, VASP relaxed 35 defect structures with PBEsol, and then, with r²SCAN+rVV10, the best at each charge that the defect held. A relaxation stops, often at its first step in the second functional, once it is predicted to gain under 4 meV more in the first or 8 meV in the second, and that gain is counted. One that runs out of steps may have up to 50 meV left. The size correction (after Kumagai and Oba) uses a static permittivity of 10.7 to 10.8 by axis.", "At a charge of 0 or above, the vacancy's holes can bond the anions around it in many ways. So further starting structures brought those anions together, or moved one towards the empty site. The most promising new structures, if any, were also relaxed in r²SCAN+rVV10, and count where it finds them clearly lower. A still lower one isn't ruled out.", "The remaining notes are on the crystal's structure and ground state.", "The gap in r²SCAN+rVV10 is typically 20 to 30% too narrow, by our tests.", "With spin–orbit coupling a gap in r²SCAN+rVV10 is usually too narrow, so it needn't be nearer the real one than the gap without."], "values": {"host_band_gap_eV": 1.98, "stable_charges": [2, 0, -2], "further_charges_may_be_stable": true, "transition_levels": [{"charges": "+2/0", "above_valence_band_eV": 0.43, "below_conduction_band_eV": 1.54}, {"charges": "0/-2", "above_valence_band_eV": 0.97, "below_conduction_band_eV": 1.01}]}, "structure": {"cell": {"a": 5.789, "c": 11.845}, "sites": [["Mg", "2a", 0, 0, 0], ["Hg", "2b", 0, 0, 0.5], ["Zn", "4d", 0, 0.5, 0.25], ["Se", "8i", 0.2421, 0.2421, 0.1352]], "relaxed_in": "r²SCAN+rVV10", "starting_structure": "a calculated one from the Alexandria database"}, "ground_state": {"method": "r²SCAN+rVV10", "program": "our DFT code", "energy_above_hull_meV_per_atom": 29, "magnetic_order": "none"}, "notes_on_the_results": {"notes": ["VASP then ran HSE06 on five of the defect's structures and on the perfect cell, with the atoms held. Those are the states that were stable in r²SCAN or might become so, and the hybrid hasn't tested any other charge. The valence-band top is the perfect cell's highest level, moved by r²SCAN's step from its k-point to the true top, and the gap of 2.0 eV is HSE06's by our DFT code. These values leave out spin–orbit coupling, which narrows the ground state's gap by 0.11 eV.", "As the Fermi level rises through the gap, the defect's charge goes from +2 to 0, then −2. (+2/0) lies 0.43 eV above the valence-band top and 1.54 eV below the conduction-band bottom. It takes more than one electron at once, and there the charge +1 lies at most 0.43 eV higher (which is what a free hole adds to the charge of 0), so the size of any negative U isn't known. (0/−2) lies 0.97 eV above the valence-band top and 1.01 eV below the conduction-band bottom. It takes more than one electron at once (negative U), and there the charge −1 lies 0.27 eV higher.", "Counting from the valence-band top, the study from r²SCAN+rVV10's energies, in the same gap, has (+2/0) at 0.30 eV; (0/−1) at 0.80 eV; (−1/−2) at 0.84 eV. That study's energy at a charge of −1 isn't plain r²SCAN's, whose self-interaction tends to spread a carrier. The trapped hole's energy is taken from its orbital, as calculated in the same structure without that carrier.", "At a charge of −2, its 4 nearest Se (at first 2.55 Å away) move about 0.2 Å inwards. At a charge of 0, its 4 nearest Se (at first 2.55 Å away) move by 0.2 to 0.5 Å inwards, and two Se have formed a bond of 2.45 Å. At a charge of +2, its 4 nearest Se (at first 2.55 Å away) move about 0.5 Å inwards, and 4 atoms have between them formed 2 Se–Se bonds of 2.45 Å.", "With self-interaction taken out, the study in r²SCAN traps a hole 0.84 eV from the valence-band top, at a charge of −1. Methods can differ by half an eV or more on such a carrier, even on one structure."]}, "run_times": {"this_property": ["Our DFT code, r²SCAN single point, 2 runs (8 atoms): 5 s (75 k-points) and 17 s (200 k-points) on 4 vCPUs (AMD EPYC).", "Our DFT code, r²SCAN single point with band energies, 2 runs (8 atoms, 75 k-points): 11 s (bands at 3 k-points) and 13 s (bands at 49 k-points) on 4 vCPUs (AMD EPYC).", "Our DFT code, HSE06 single point (8 atoms, 75 k-points): 39 s on 16 vCPUs (AMD EPYC).", "Our DFT code, r²SCAN single point with band energies (8 atoms, 5×5×5 k-mesh, bands at 4 k-points): 11 s on 4 vCPUs (AMD EPYC).", "Our DFT code, r²SCAN DFPT Γ-point phonons, permittivity and Born charges with their ground state (8 atoms, 147 k-points, further k-points of its own for the field's response): 54 s on 16 vCPUs (AMD EPYC).", "pydefect, finite-size charge corrections, 41 runs: 2 to 5 s each on 4 vCPUs (AMD EPYC), summing to 2.3 min.", "Its runs, timed or not, include those on the perfect crystal, and the semilocal search for the defect's structures."]}}